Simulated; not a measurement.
{"formula": "ZrTi2V", "space_group": "P4/mmm", "property": "magnetic ground state among collinear orders", "method": {"name": "r²SCAN", "program": "dft", "known_error": "On metals of V to Ni other than oxides and halides in our tests, it told rightly whether a magnet has a net moment or is an antiferromagnet in 82 of 96, made strong magnets' net moments 14% too large on average, and gave moments to 13 of 22 that have no magnetic order. Its competing phases and elements may have used any of our builds. Put on one zero, their energies agreed within 0.13 meV per atom in nine of ten, but about one magnetic run in fifty ended in another state."}, "notes": ["The moments are spins alone, and a site's is that within a sphere whose radius is about 0.4 of its atom's shortest bond.", "Plain r²SCAN's moments in the antiferromagnetic metals that we tested were about right where the measured ones are large, but 1 to 2 μB too high where those are about 2 μB or less. Plain r²SCAN also gives moments, small or large, to many metals that have no magnetic order."], "caution": "Some of these results are doubtful; see the notes after them.", "values": {"magnetic_order": "antiferromagnetic", "kind_of_order_is_decided_in_this_method": true, "net_moment_μB_per_formula_unit": 0.0, "site_moments_μB": {"Zr": [0.22, -0.22], "V": [2.18, -2.18]}, "list_of_orders": [{"order": "spins opposed in 3/4 of the V–V pairs at 3.22 Å and half at 7.01 Å", "energy_meV_per_magnetic_atom": -104}, {"order": "spins opposed in 3/4 of the V–V pairs at 3.22 Å and none at 7.01 Å", "energy_meV_per_magnetic_atom": -104}, {"order": "the ground state's order (spins opposed in all of the V–V pairs at 3.22 Å and none at 7.01 Å)", "energy_meV_per_magnetic_atom": -92}, {"order": "spins opposed in all of the V–V pairs at 3.22 Å and half at 7.01 Å", "energy_meV_per_magnetic_atom": -81}, {"order": "parallel spins", "energy_meV_per_magnetic_atom": 0}]}, "structure": {"cell": {"a": 3.185, "c": 7.193}, "sites": [["Zr", "1a", 0, 0, 0], ["Ti", "2h", 0.5, 0.5, 0.2798], ["V", "1b", 0, 0, 0.5]], "relaxed_in": "r²SCAN", "starting_structure": "a calculated one from the Alexandria database"}, "ground_state": {"method": "r²SCAN", "program": "dft", "energy_above_hull_meV_per_atom": 32}, "notes_on_the_results": {"notes": ["By their coarse meshes of k-points, the list's energies can be several meV off.", "Spins are opposed in all of the V–V pairs at 3.19 Å and in none at 4.50 Å. The spins form alternating (110) layers, 2.3 Å apart.", "This is the lowest state found from 11 collinear starts. The list's distances and energies, per V, are from rougher runs with fewer k-points, on the structure relaxed from parallel spins. With the two compared states relaxed and with the full k-points, this state lies 145 meV per V below parallel spins. The order that is lowest in the list ends 39 meV per V above this one. The list leaves out further states, from −77 up.", "By our own fit to the orders' energies, the couplings compete. So a non-collinear order, which this search leaves out, may be lower."]}}